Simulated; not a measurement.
{"formula": "BaPt2Ga2", "space_group": "P4/nmm", "property": "orbital make-up of the electronic states", "method": {"name": "r²SCAN, with Löwdin's projections of the states", "program": "our DFT code", "known_error": "In our tests on 61 crystals, our DFT code and VASP agreed within 0.05 eV on a centre and 1 point on a share nine times in ten, but another choice of orbitals often changes a share by 10 to 60% of itself, and typically moves a centre by 0.1 eV, or by 0.3 for an early metal's d and 0.7 for a metal's p."}, "notes": ["Our DFT code projects the states on free atoms' orbitals, made orthogonal by Löwdin's method, and our own script averages over energy, so counts and shares are approximate.", "A shell's centre is the mean energy of the middle 80% of its filled states, over all its element's atoms, and its marks are the means around their 10% and 90% points. Its count includes its share of the bonds, so a formally empty shell has one too.", "Energies are from the Fermi level, and states are counted down to −12 eV, or −17 for Ba 5p, Ga 4s and Ga 4p. A shell may have gaps between its marks, so its centre is a mean and needn't be a level. Weight in a distant band can pull a mark far out, and the centre too.", "Densities of states are of both spins, and are converged to about 5%, except beside narrow peaks and in dips. Those at the Fermi level are averaged over about 0.1 eV, so beside a steep edge they take in its tail.", "The rest of the states lies in shells that aren't named, such as most elements' outer s, or in no orbital, as between the atoms. Most metals' empty p shells aren't projected on, so their neighbours' counts and shares take in part of that weight.", "The empty d shell of Ba is projected on for the shares, and not for the counts.", "The d shell of Ba is wide enough to take in part of the neighbours' states, so its weight at the Fermi level can be too high.", "These states are calculated without spin–orbit coupling, which would split Ba 5p and Pt 5d."], "caution": "The crystal's structure or ground state is in some doubt; see the notes after the results.", "structure": {"origin_choice": 2, "cell": {"a": 4.497, "c": 10.39}, "sites": [["Ba", "2c", 0.25, 0.25, 0.2467], ["Pt", "2a", 0.75, 0.25, 0], ["Pt", "2c", 0.25, 0.25, 0.6245], ["Ga", "2b", 0.75, 0.25, 0.5], ["Ga", "2c", 0.25, 0.25, 0.8811]], "relaxed_in": "r²SCAN", "starting_structure": "a calculated one from the Alexandria database"}, "values": {"filled_shells": {"Ba 5p": {"electrons_per_atom": 5.9, "centre_eV": -13.29, "lower_mark_eV": -13.5, "upper_mark_eV": -11.8}, "Pt 5d": {"electrons_per_atom": 9.1, "centre_eV": -3.33, "lower_mark_eV": -4.8, "upper_mark_eV": -2.0}, "Ga 4s": {"electrons_per_atom": 1.4, "centre_eV": -6.43, "lower_mark_eV": -8.6, "upper_mark_eV": -1.3}, "Ga 4p": {"electrons_per_atom": 2.2, "centre_eV": -3.34, "lower_mark_eV": -7.8, "upper_mark_eV": -0.4}}, "states_at_the_fermi_level_per_eV_per_atom": 0.48, "mean_states_per_eV_per_atom_in_ranges_from_the_fermi_level": {"−1.5 to 0 eV": 0.38, "−0.3 to 0 eV": 0.52, "0 to 0.3 eV": 0.52, "0 to 1.5 eV": 0.49}, "shares_at_the_fermi_level_percent": {"Ga 4p": 40, "Pt 5d": 26, "Ba 5d": 18, "Ga 4s": 7, "the rest": 10}, "states_at_the_fermi_level_per_eV_per_atom_of_its_element": {"Ba 5d": 0.43, "Pt 5d": 0.31, "Ga 4s": 0.081, "Ga 4p": 0.48}}, "ground_state": {"method": "r²SCAN", "program": "our DFT code", "energy_above_hull_meV_per_atom": 48, "magnetic_order": "none"}, "notes_on_the_results": {"notes": ["Within 1.5 eV of the Fermi level the density of states, per eV and atom and averaged over about 0.1 eV, is highest (0.56) at +0.55 eV. Within 1.5 eV of the Fermi level it is lowest (0.24) at −1.05 eV.", "The remaining notes are on the crystal's structure and ground state.", "The crystal lies 48 meV per atom above another structure of this formula, one from the Materials Project in space group P2_1/c."]}, "run_times": {"this_property": ["Our DFT code, r²SCAN single point with density of states, 2 runs (10 atoms, 256 k-points, 1,575-point k-mesh for the density of states): 26 to 30 s each on 16 vCPUs (Intel Xeon).", "Of these, the runs added for the analysis of the shells (methods run: r²SCAN) used 6.9 vCPU-minutes.", "Of these, the runs added for the analysis of the Fermi level (methods run: r²SCAN) used 8.0 vCPU-minutes.", "A calculation may also rest on runs that weren't added for it."]}}